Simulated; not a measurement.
{"formula": "Cs3TcN3", "space_group": "C2/m", "property": "spin–orbit splittings at the band edges", "method": {"name": "r²SCAN with spin–orbit coupling", "program": "dft", "known_error": "In our tests on 11 semiconductors with no atom heavier than tellurium, r²SCAN's split-off energies were typically 5% under the measured ones (in Carrier and Wei, arXiv:cond-mat/0403409), while its gaps are usually too narrow, and its spin splittings have had only one test against measurement (Sakano et al., arXiv:1205.3005)."}, "notes": ["The bands, and so the gap, were made self-consistent with spin–orbit coupling, with no atom moved.", "The crystal has an inversion, which with time reversal keeps every level twofold, so no band's spins are split.", "Coordinates of k are in the reciprocal axes of the conventional cell."], "caution": "The crystal's structure or ground state is in some doubt; see the notes after the results.", "values": {"r²SCAN_gap_without_the_coupling_eV": 1.09, "r²SCAN_gap_with_the_coupling_eV": 1.1, "valence_top_at": "zone-boundary point k = (0, 0, 0.5)", "conduction_bottom_at": "zone-boundary point k = (0, 1, 0)", "valence_spin_splitting_meV": 0, "valence_spin_splitting_coefficient_α_eV_Å": 0, "conduction_spin_splitting_meV": 0, "conduction_spin_splitting_coefficient_α_eV_Å": 0}, "structure": {"cell": {"a": 8.061, "b": 12.438, "c": 7.009, "beta": 104.36}, "sites": [["Cs", "4g", 0, 0.1764, 0], ["Cs", "4h", 0, 0.2701, 0.5], ["Cs", "4i", 0.3761, 0, 0.1673], ["Tc", "4i", 0.1551, 0, 0.6321], ["N", "4i", 0.0798, 0, 0.3383], ["N", "8j", 0.2348, 0.3829, 0.2612]], "relaxed_in": "r²SCAN+rVV10", "starting_structure": "a guess, made by putting other elements into another crystal's structure, and relaxing or resizing it with learned potentials"}, "ground_state": {"method": "r²SCAN+rVV10", "program": "dft", "energy_above_hull_meV_per_atom": 0, "magnetic_order": "none"}, "notes_on_the_results": {"notes": ["Without the coupling, neither edge is a threefold level that lies clear of the other bands, so no split-off energy is given.", "The remaining notes are on the crystal's structure and ground state.", "At its size, the gap in r²SCAN+rVV10 is typically 20 to 40% too narrow, by our tests, and can be under half the real one."]}, "run_times": {"this_property": ["r²SCAN single point (14 atoms, 30 k-points): 12 s on 4 vCPUs (Intel Xeon).", "r²SCAN single point (14 atoms, 128 k-points): 14 s on 16 vCPUs (Intel Xeon).", "r²SCAN single point with band energies (14 atoms, 30 k-points, bands at 76 k-points): 15 s on 16 vCPUs (Intel Xeon).", "r²SCAN single point with band energies (14 atoms, 30 k-points, bands at 29 k-points): 13 s on 4 vCPUs (Intel Xeon).", "r²SCAN+SOC single point with band energies (14 atoms, 30 k-points, with a search for the band edges over many further k-points): 48 s on 16 vCPUs (Intel Xeon).", "Together these used 22 vCPU-minutes."]}}